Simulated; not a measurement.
{"formula": "Cs3Pr2ErTe6", "space_group": "C2/m", "property": "relaxed structure and formation energy", "method": {"name": "r²SCAN+rVV10", "program": "our DFT code"}, "notes": ["A learned potential took the relaxation's first steps, and DFT finished it. No distortion of lower symmetry was looked for, except any that an order of spins or orbitals brings, so the crystal may be unstable against one.", "The values with spin–orbit coupling rest on a further run, with no atom moved. All the others leave it out. In our tests on six compounds, our DFT code and VASP differed by 0.01 eV per atom on average in the coupling's effect on the formation energy.", "The hull is built from a list of measured and predicted phases of these elements, in the same method. Most of those were relaxed by a learned potential and then loosely by DFT, which in a few left the potential's cell as it was.", "A label such as Cs1 counts that element's sites, in the structure's order.", "The formation energy is relative to bcc Cs, double hcp Pr, hcp Er (taken without spin, though weak 5d moments would lower that metal by about 20 meV per atom in r²SCAN with 4f frozen) and trigonal Te.", "Our list of phases has no other structure of this formula, so none was compared.", "Pr and Er are calculated as trivalent, with their 4f electrons held in the core, so those moments and levels are left out. Their PAW files are pslibrary's, regenerated with an added f projector that was set by agreement with VASP.", "Holding 4f in the core leaves false steps in formation energy from one lanthanide to the next. The energy above the hull mostly cancels these steps. A frozen 4f shell overstates the lanthanides' contraction. In our r²SCAN tests against measured cells, insulators' volumes were typically 2% too large with Pr or Nd and 1 to 2% too small with Dy to Tm, against 0.5% too large with Y, La or Lu.", "The gap in r²SCAN+rVV10 is typically 20 to 30% too narrow, by our tests.", "With spin–orbit coupling a gap in r²SCAN+rVV10 is usually too narrow, so it needn't be nearer the real one than the gap without.", "Its values with spin–orbit coupling are our DFT code's without it, plus the changes that VASP finds in r²SCAN, since our DFT code can't add it with our PAW files that hold 4f electrons in the core."], "values": {"formation_energy_eV_per_atom": -1.668, "energy_above_hull_meV_per_atom": 5, "band_gap_eV": 1.52, "gap_is_direct": false, "least_direct_gap_eV": 2.02, "density_g_per_cm3": 5.51, "volume_Å3_per_atom": 40.51, "magnetic_order_without_4f_moments": "none", "formation_energy_with_spin_orbit_eV_per_atom": -1.655, "band_gap_with_spin_orbit_eV": 1.23, "least_direct_gap_with_spin_orbit_eV": 1.9, "dimensions_of_bonding": 3, "is_polar": false, "nearest_neighbours_Å": {"Er–Te": 3.09, "Pr–Te": 3.2, "Cs–Te": 3.76}, "neighbours": {"Cs1": "6 Te (4 at 3.76 and 2 at 3.84 Å)", "Cs2": "6 Te (2 at 3.76, 2 at 3.78 and 2 at 3.82 Å)", "Pr": "6 Te (2 at 3.20 and 4 at 3.21 Å) [PrTe₆ octahedron, angles 84 to 94°]", "Er": "6 Te (4 at 3.09 and 2 at 3.10 Å) [ErTe₆ octahedron]", "Te1": "1 Er at 3.10 Å, 2 Pr at 3.21 Å and 3 Cs (2 at 3.78 and 1 at 3.84 Å)", "Te2": "1 Er at 3.09 Å, 2 Pr at 3.20 and 3.21 Å and 3 Cs (2 at 3.76 and 1 at 3.82 Å)"}, "lowest_mixture_of_other_formulas": [{"formula": "CsPrTe2", "space_group": "P6_3/mmc", "share_of_atoms": 0.667, "formation_energy_eV_per_atom": -1.688, "structure_is_by_analogy": true}, {"formula": "CsErTe2", "space_group": "R-3m", "share_of_atoms": 0.333, "formation_energy_eV_per_atom": -1.641, "structure_is_by_analogy": true}], "energy_above_that_mixture_meV_per_atom": 5}, "structure": {"cell": {"a": 7.954, "b": 13.776, "c": 9.26, "beta": 106.65}, "sites": [["Cs", "2a", 0, 0, 0], ["Cs", "4g", 0, 0.329, 0], ["Pr", "4h", 0, 0.1662, 0.5], ["Er", "2d", 0, 0.5, 0.5], ["Te", "4i", 0.244, 0, 0.6968], ["Te", "8j", 0.2257, 0.3391, 0.6947]], "relaxed_in": "r²SCAN+rVV10", "before_relaxation": {"source": "a calculated one from the Alexandria database", "space_group": "C2/m", "cell": {"a": 8.052, "b": 13.947, "c": 9.339, "beta": 106.72}, "sites": [["Cs", "2a", 0, 0, 0], ["Cs", "4g", 0, 0.3304, 0], ["Pr", "4h", 0, 0.1663, 0.5], ["Er", "2d", 0, 0.5, 0.5], ["Te", "4i", 0.2422, 0, 0.694], ["Te", "8j", 0.2255, 0.3386, 0.6928]]}}, "notes_on_the_results": {"notes": ["Through its 6 Te, Pr shares edges with 3 Pr and 3 Er. Through its 6 Te, Er shares edges with 6 Pr. That count leaves out Cs.", "No moments survive from a start with parallel spins.", "The band gap is indirect, from Γ to the zone-boundary point k = (0, 1, 0). The least direct gap lies at a point near k = (0.5, 0.33, −0.46). Here k is in the reciprocal axes of the conventional cell.", "In VASP's r²SCAN, the gap with spin–orbit coupling is 1.27 eV, against 1.56 eV without it. Its band edges weren't searched for again with spin–orbit coupling, so its gap with that may be too wide."], "on_the_method": {"known_error": "On compounds with a large volume per atom in our tests, it missed measured formation enthalpies by 0.06 eV per atom and volumes by 1.7% on average. Its competing phases and elements may have used any of our builds. Put on one zero, their energies agreed within 0.13 meV per atom in nine of ten, but about one magnetic run in fifty ended in another state."}}, "run_times": {"relaxation_and_ground_state": ["The learned potential PET-OMat, first guess at the structure, which DFT may not use (12 atoms): 8 s on 4 vCPUs (AMD EPYC).", "Our DFT code, r²SCAN+rVV10 single point (12 atoms, 3×3×3 k-mesh, spin-polarised): 37 s on 4 vCPUs (Intel Xeon).", "Our DFT code, r²SCAN+rVV10 relaxation, 2 runs (12 atoms): 21 s (100 k-points, 2 steps) and 23 s (3×3×3 k-mesh, 6 steps) on 16 vCPUs (Intel Xeon).", "Our DFT code, r²SCAN+rVV10 single point with band energies, 3 runs (12 atoms, 3×3×3 k-mesh): from 15 s (bands at 53 k-points) to 22 s (bands at 65 k-points) on 16 vCPUs (Intel Xeon), summing to 56 s.", "Our DFT code, r²SCAN+rVV10 single point with band energies (12 atoms, 3×3×3 k-mesh, bands at 15 k-points): 33 s on 4 vCPUs (Intel Xeon)."]}}